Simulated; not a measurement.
{"formula": "AcBeAlO4", "space_group": "I-4", "property": "band gap", "method": {"name": "HSE06, without phonons or spin–orbit coupling, but for the values that name the coupling", "program": "dft", "known_error": "In our tests on crystals other than halides to which it gave 4 to 6 eV, HSE06 missed 14 measured band gaps by 0.4 eV on average, nearly always too narrow, and 28 edges of absorption by as much, either way."}, "notes": ["The change that spin–orbit coupling makes to the gap is from HSE06 made self-consistent with it."], "structure": {"cell": {"a": 5.153, "c": 7.074}, "sites": [["Be", "2a", 0, 0, 0], ["Al", "2c", 0, 0.5, 0.25], ["Ac", "2d", 0, 0.5, 0.75], ["O", "8g", 0.1263, 0.2465, 0.1124]], "relaxed_in": "r²SCAN", "starting_structure": "a calculated one from the Alexandria database"}, "values": {"band_gap_eV": 5.71, "gap_type": "direct", "valence_top_at": "Γ", "conduction_bottom_at": "Γ", "least_direct_gap_eV": 5.71, "band_gap_with_spin_orbit_eV": 5.54, "least_direct_gap_with_spin_orbit_eV": 5.54}, "ground_state": {"method": "r²SCAN", "program": "dft", "energy_above_hull_meV_per_atom": 96, "band_gap_eV": 4.7, "band_gap_with_spin_orbit_eV": 4.56, "magnetic_order": "none"}, "run_times": {"this_property": ["HSE06 single point (7 atoms, 4×4×4 k-mesh): 7 s on 16 vCPUs (Intel Xeon).", "HSE06+SOC single point (7 atoms, 4×4×4 k-mesh): 95 s on 16 vCPUs (Intel Xeon).", "Together these used 27 vCPU-minutes."]}}